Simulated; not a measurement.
{"fragment": "SiH3N(CH3)2", "formula": "SiC2H9N", "covered_by": "PF3*, 2 in the cell, or 1.8 a nm²", "face": "CoSi₂(111)", "about": "Part of a network of reactions for the thermal atomic layer deposition of CoSi2 on itself. The slab was cut from the crystal at rev-vdW-DF2's lattice (a = 5.349 Å), and is 10.7 Å thick, with its lowest 50% of atoms held and Si outermost. In rev-vdW-DF2 it had the lowest surface energy of 18 endings of 9 low-index faces that aren't polar, each in its smallest cell, at chemical potentials midway between those of the film's equilibria with its two neighbouring solids. In rev-vdW-DF2's tests of this slab with Cl, CO and an adatom, a finer k-mesh than the energies' moved an energy of adsorption by up to 0.02 eV (1.6%), a wider cell (where the site was the same) by 0.01 eV (1.2%), and more held layers by 0.09 eV (7.5%), where the percentages are of those energies' mean size.", "method": "Plane-wave PAW DFT in our DFT code. rev-vdW-DF2 made the structures and vibrations, from starts that learned potentials proposed, and r²SCAN+rVV10, optB88-vdW and RPBE are single points on those structures. optB88-vdW is close kin to rev-vdW-DF2, so their agreement shows little. RPBE has no dispersion, so it binds large fragments too weakly, to the slab and to each other. A star marks what is adsorbed. Energies are electronic, with no zero-point energy unless they say so. PET-MAD ran with D3 dispersion. The slab is Co36Si72, with its lowest 54 atoms held, in a cell of 1.12 nm² by 27.5 Å, with a dipole correction. Its k-mesh is 2×2 shifted for structures and 3×3 shifted for energies, which are extrapolated from a Gaussian smearing of 0.2 eV. Each energy had a search for lower electronic states. rev-vdW-DF2's also tested for a magnet, and the other methods have spin only where it found one. In a bond or a structure the slab's atoms are marked (s) and the layer's (l), and z is from the slab's highest atom under the layer alone. Atoms count as bonded within 1.22 times the sum of their covalent radii plus 0.1 Å, and hollows of different stacking aren't told apart. Wavenumbers are with the slab held still, so by the reduced mass the stretch of a bond to one of its atoms is too low, by up to about half where that atom is much the lighter. The layer is held still too, so the stretch of a heavy atom's bond to one of its light atoms can be several times too low. The layer's copies are spectators, and whatever the equation names is added to them. Every structure has that same count, which stay whole on the slab but are arranged anew, and its energy is taken against the layer alone, as its own search arranged it, which needn't be the lowest way. What is added can squeeze the spectators into the rest of a small cell, which can cost more than on a wide face at this coverage. Only a metal atom that is added, bare or in a complex, may bond to spectators, and not if one of its ligands is their like. Any other bond to one counts as another species, and so as another step. Whether such a layer would form, or last at a process's temperature, isn't tested here.", "the_layer_alone_in_rev-vdW-DF2": {"copies_by_their_bonds": {"P to 1 Co": 2}}, "known_errors": ["Against 9 binding energies of H, O and small molecules on Ru, Rh and Ir, derived from measurements, the mean absolute error was 0.33 eV (29% of the mean size) in rev-vdW-DF2, 0.49 (43%) in r²SCAN+rVV10, 0.33 (29%) in optB88-vdW and 0.29 (25%) in RPBE. In rev-vdW-DF2, all of them were too strong. RPBE's error is mostly that of NH₃ and two alkanes, which it binds too weakly or not at all. In rev-vdW-DF2, 7 differences between them of over 0.2 eV (0.61 on average) were 25% off, and 100% had the right sign. So rev-vdW-DF2 missed our pass mark (0.2 eV and 25%, with differences under 50% off and 85% right in sign). Trends between faces are barely tested. No measured case had a halogen, a precursor or a large ligand, or was on Mo or a compound.", "That check is of clean faces. Among spectators only two values were checked, water's binding among O on Ru and CO's barrier to burning among O on Rh (with 0.44 of a layer, against the measured 0.5), and the mean absolute error was 0.18 eV (20% of the mean size) in rev-vdW-DF2, 0.33 (37%) in r²SCAN+rVV10, 0.18 (21%) in optB88-vdW and 0.27 (30%) in RPBE. These are too few for a pass.", "A lower arrangement may exist. A fragment that is no step's reactant has seldom had such a start.", "Of 161 random states and tops on covered faces, a search twice as long from another seed found one lower by over 0.1 eV for 29 (18%), by 1.12 eV at most, and only a higher one for 25. It found one for 1 of the 2 that had none.", "In 14 random cases with no spin in the narrower cells, VASP's r²SCAN+rVV10 gave the saddles' heights over their two ends within 0.008 eV of this program's on average (1.0% of their mean size), and 0.04 eV at worst."], "search": "The learned potential PET-MAD relaxed 56 starts, and then 32 changes to the lowest. The starts brought the free molecule down onto the layer or into a hole in it, or took its poses from the clean face, so a lower form may lie behind a barrier. Some were set aside, as a spectator rose out of contact with the slab (1 start). Another learned potential relaxed the lowest again. DFT relaxed 6 of the proposed structures.", "reaction": "SiH3N(CH3)2(g) → SiH3N(CH3)2*", "its_energy_eV": {"covered": {"rev-vdW-DF2": -0.87, "r²SCAN+rVV10": -0.92, "optB88-vdW": -0.97, "RPBE": 0.29, "range": "1.26 eV, 165% of their mean size (0.10 eV without RPBE)", "signs": "differ, but only by RPBE's"}, "clean": {"rev-vdW-DF2": -1.0, "r²SCAN+rVV10": -1.15, "optB88-vdW": -1.03, "RPBE": 0.07}}, "rise_from_the_clean_face_eV": {"rev-vdW-DF2": 0.13, "r²SCAN+rVV10": 0.22, "optB88-vdW": 0.07, "RPBE": 0.22, "range": "0.15 eV, 94% of their mean size (0.15 eV without RPBE)", "signs": "agree"}, "in_rev-vdW-DF2": {"bonded": "N to 1 Si", "bonded_on_the_clean_face": "N to 1 Si", "bonds_to_the_slab_Å": {"N5–Si(s)": [2.15]}, "own_bonds_Å": {"C1–N5": 1.5, "N5–C6": 1.5, "N5–Si10": 1.83, "Si10–H11": 1.48, "Si10–H12": 1.5, "Si10–H13": 1.48}, "bader_charge_e": 0.04, "bader_charges_e": {"C1": 0.26, "N5": -1.44, "C6": 0.26, "Si10": 2.71}, "work_function_eV": {"the_layer_alone": 5.28, "with_it": 4.36}, "wavenumbers_cm-1": "45 81 103 122 185 210 237 259 291 292 337 418 591 628 666 852 870 889 919 989 1072 1091 1141 1205 1385 1412 1419 1424 1435 1442 2140 2188 2208 2936 2940 3015 3018 3054 3060", "to_the_nearest_spectators_Å": ["H7–F(l) 2.30", "C6–F(l) 3.53"], "structure_Å": "C1 0.00 0.00 2.85; H2 -0.03 -0.08 3.95; H3 0.10 1.05 2.56; H4 -0.94 -0.38 2.43; N5 1.16 -0.78 2.32; C6 1.14 -2.18 2.86; H7 0.32 -2.74 2.40; H8 1.01 -2.16 3.95; H9 2.08 -2.68 2.60; Si10 2.67 0.00 2.99; H11 2.71 1.43 2.59; H12 2.48 -0.12 4.46; H13 3.86 -0.78 2.56; Si(s) 1.00 -0.86 0.18; F(l) -1.95 -2.49 2.72; F(l) 1.66 -5.66 2.60"}, "run_times": ["a search for a fragment's layers with the learned potential PET-MAD (144 atoms): 6,274 s on 16 vCPUs (AMD EPYC).", "anneals by molecular dynamics, and relaxations with a learned potential, and not DFT (116 atoms): 152 s on one shared H100.", "relaxations with a learned potential, and not DFT, 2 runs (116 to 129 atoms): 1 to 3 s each on one shared H100.", "rev-vdW-DF2 relaxation of a slab in our DFT code, 9 runs (116 to 129 atoms): 50 to 1,002 s each on 16 vCPUs (AMD EPYC, Intel Xeon).", "rev-vdW-DF2 single point on a slab in our DFT code, with a search for lower electronic states, 3 runs (116 to 129 atoms): 21 to 522 s each on 16 vCPUs (AMD EPYC, Intel Xeon).", "a search for a fragment's poses with the learned potential PET-MAD (121 atoms): 1,353 s on 16 vCPUs (AMD EPYC).", "a search for a fragment's poses among spectators with the learned potential PET-MAD (129 atoms): 526 s on 16 vCPUs (AMD EPYC).", "r²SCAN+rVV10 single point on a slab in our DFT code, with a search for lower electronic states, 2 runs (116 to 129 atoms): 209 to 273 s each on 16 vCPUs (AMD EPYC).", "optB88-vdW single point on a slab in our DFT code, with a search for lower electronic states, 2 runs (116 to 129 atoms): 100 to 202 s each on 16 vCPUs (AMD EPYC, Intel Xeon).", "RPBE single point on a slab in our DFT code, with a search for lower electronic states, 2 runs (116 to 129 atoms): 53 to 58 s each on 16 vCPUs (AMD EPYC).", "rev-vdW-DF2 force constants of an adsorbate by finite differences in our DFT code, 3 runs (129 atoms): 435 to 604 s each on 16 vCPUs (AMD EPYC)."]}